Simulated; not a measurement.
{"formula": "CaBi2S4", "space_group": "R-3m", "property": "band gap under pressure", "method": {"name": "r²SCAN+rVV10, from cells of slightly less and more volume with the shape and atoms relaxed, at 0 K", "program": "dft", "known_error": "In our tests of r²SCAN on nine mostly stiff crystals without moments, the gap's dE/d ln V was on average 1.0 eV from the measured one and its dE/dP 7 meV per GPa, though a soft crystal's error per GPa can be many times that."}, "notes": ["Its molecules, chains or layers are only weakly bound to one another, so the modulus, and any slope per GPa, is rough.", "The slopes leave out spin–orbit coupling, which can change them.", "The remaining notes are on the crystal's structure and ground state.", "Without spin–orbit coupling, the gap in r²SCAN+rVV10 of a compound of Pb, Bi or Po can be far wider than the real one, as it is in PbTe and Bi₂Te₃.", "With spin–orbit coupling a gap in r²SCAN+rVV10 is usually too narrow, so it needn't be nearer the real one than the gap without."], "structure": {"cell": {"a": 4.021, "c": 38.031}, "sites": [["Ca", "3a", 0, 0, 0], ["Bi", "6c", 0, 0, 0.4258], ["S", "6c", 0, 0, 0.1298], ["S", "6c", 0, 0, 0.291]], "relaxed_in": "r²SCAN+rVV10", "starting_structure": "a guess, made by putting other elements into a structure that a learned potential had relaxed, and scaling its cell"}, "values": {"gap_slope_with_pressure_meV_per_GPa": -123, "gap_slope_with_log_volume_eV": 4.37, "least_direct_gap_slope_with_log_volume_eV": 4.37, "hydrostatic_bulk_modulus_GPa": 35.5}, "ground_state": {"method": "r²SCAN+rVV10", "program": "dft", "energy_above_hull_meV_per_atom": 38, "band_gap_eV": 1.53, "band_gap_with_spin_orbit_eV": 0.84, "magnetic_order": "none"}, "notes_on_the_results": {"notes": ["With 2% less and more volume (steps of 0.02 in ln V), and the shape and atoms relaxed, the pressure changes by +0.80 and −0.62 GPa, which is a bulk modulus of 35.5 GPa. Each 1% of volume changes a by 0.17% and c by 0.66%.", "The r²SCAN+rVV10 gap changes by −87 meV when squeezed and by +88 meV when stretched, so dE/d ln V is 4.37 eV and dE/dP is −123.0 meV per GPa.", "The gap stays direct, so the least direct gap has nearly the same slope."]}, "run_times": {"this_property": ["r²SCAN+rVV10 relaxation in a fixed cell, 7 runs (7 atoms, 256 k-points): from 5 s (1 step) to 9 s (5 steps) on 16 vCPUs (AMD EPYC), summing to 51 s.", "r²SCAN+rVV10 single point with band energies, 3 runs (7 atoms, 64 k-points, bands at 22 k-points): 7 s each on 4 vCPUs (AMD EPYC), summing to 21 s.", "Together these used 15 vCPU-minutes."]}}